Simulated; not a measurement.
{"formula": "Os2OF8", "space_group": "C2/m", "property": "electric field gradients and quadrupole couplings", "method": {"name": "r²SCAN+rVV10", "program": "dft", "known_error": "These runs use the DFT code's usual PAW data, as the ground state did."}, "notes": ["The gradients are for atoms at rest. Vzz is the tensor's principal value of largest size. A coupling is the size of eQVzz/h, for the isotope's tabulated quadrupole moment Q (Stone, IAEA, INDC(NDS)-0833, 2021). A site's number counts its element's sites in the structure's order.", "Spin–orbit coupling is left out, which can move the gradients at and beside Os. In our tests it moved some heavy elements' by next to nothing, and Bi's in Bi₂Se₃ by over half.", "We haven't compared a gradient at Os with measurement, so the known error doesn't cover it.", "The gradients are those of the magnetic state, whose order, uneven filling of the orbitals or slight distortion can give a site a gradient or an asymmetry that the structure's symmetry forbids. Where it makes a site's atoms differ, the largest is given. An NQR line leaves out the hyperfine field of that order, which would split it.", "The gradient at Os depends on how its open d shell is filled, which spin–orbit coupling, left out here, can change. In our tests on four salts of Fe with nearly degenerate d orbitals, the splittings were mostly 1.6 to 3 times too large.", "The remaining notes are on the crystal's structure and ground state.", "Without a U, the gap in r²SCAN+rVV10 of a compound with moments on an open d shell can be several times too narrow.", "With spin–orbit coupling a gap in r²SCAN+rVV10 is usually too narrow, so it needn't be nearer the real one than the gap without.", "The magnetic orders were compared without spin–orbit coupling, which is strong on Os, and can change which is lowest.", "r²SCAN+rVV10 can choose the wrong magnetic order, or give one to a crystal that really has none."], "caution": "Some of these results are doubtful; see the notes after them.", "values": {"sites": {"Os": {"Vzz_1e21_V_per_m2": -27.8, "asymmetry": 0.49, "Vzz_axis": "along b (towards a neighbouring F)", "isotope": "189Os", "quadrupole_coupling_size_MHz": 578, "highest_NQR_line_MHz": 300}, "O": {"Vzz_1e21_V_per_m2": 6.9, "asymmetry": 0.83, "isotope": "17O", "quadrupole_coupling_size_MHz": 4.27, "highest_NQR_line_MHz": 1.16}, "F1": {"Vzz_1e21_V_per_m2": -12.7, "asymmetry": 0.9}, "F2": {"Vzz_1e21_V_per_m2": 17.8, "asymmetry": 0.08}, "F3": {"Vzz_1e21_V_per_m2": 13.6, "asymmetry": 0.15}}}, "structure": {"cell": {"a": 5.938, "b": 8.584, "c": 6.265, "beta": 89.96}, "sites": [["Os", "4i", 0.1134, 0, 0.7335], ["O", "2a", 0, 0, 0], ["F", "4i", 0.1893, 0, 0.4193], ["F", "4i", 0.4109, 0, 0.8108], ["F", "8j", 0.1127, 0.2175, 0.7126]], "relaxed_in": "r²SCAN+rVV10", "starting_structure": "a calculated one from the Alexandria database"}, "ground_state": {"method": "r²SCAN+rVV10", "program": "dft", "energy_above_hull_meV_per_atom": 49, "magnetic_order": "antiferromagnetic"}, "notes_on_the_results": {"notes": ["By Löwdin's projections in the DFT code, Os's d orbitals hold 5.51 electrons, and dxy + dx²−y² − (dxz + dyz)/2 − dz² is −0.03, with z along the axis of Vzz. These counts move charge from anions to cations, so they compare only between sites with like neighbours, and to about 0.03 electron. A positive imbalance makes Vzz more positive, but uneven p orbitals, which aren't counted, often outweigh it.", "Where the asymmetry is near 1, Vzz's sign and axis say little."]}, "run_times": {"this_property": ["r²SCAN+rVV10 single point with electric field gradients (22 atoms, 180 k-points, spin-polarised): 22 s on 16 vCPUs (Intel Xeon).", "r²SCAN+rVV10 single point (22 atoms, 180 k-points, spin-polarised): 47 s on 16 vCPUs (Intel Xeon).", "Together these used 18 vCPU-minutes."]}}